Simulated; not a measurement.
{"formula": "RbMgAsO4·6H2O", "space_group": "Pmn2_1", "property": "spin–orbit splittings at the band edges", "method": {"name": "r²SCAN with spin–orbit coupling", "program": "dft", "known_error": "In our tests on 11 semiconductors with no atom heavier than tellurium, r²SCAN's split-off energies were typically 5% under the measured ones (in Carrier and Wei, arXiv:cond-mat/0403409), while its gaps are usually too narrow, and its spin splittings have had only one test against measurement (Sakano et al., arXiv:1205.3005)."}, "notes": ["The bands, and so the gap, were made self-consistent with spin–orbit coupling, with no atom moved.", "Coordinates of k are in the reciprocal axes of the conventional cell.", "The remaining notes are on the crystal's structure and ground state.", "The gap in r²SCAN+rVV10 is typically 20 to 30% too narrow, by our tests."], "values": {"r²SCAN_gap_without_the_coupling_eV": 5.1, "r²SCAN_gap_with_the_coupling_eV": 5.1, "valence_top_at": "near k = (0.42, 0.5, 0)", "conduction_bottom_at": "Γ", "valence_spin_splitting_meV": 2, "conduction_spin_splitting_meV": 0, "conduction_spin_splitting_coefficient_α_eV_Å": "under 0.05"}, "structure": {"cell": {"a": 6.858, "b": 6.162, "c": 11.398}, "sites": [["Rb", "2a", 0, 0.1627, 0.01], ["Mg", "2a", 0, 0.1069, 0.3526], ["H", "2a", 0, 0.6564, 0.3855], ["H", "2a", 0, 0.7729, 0.5117], ["H", "4b", 0.1153, 0.4863, 0.235], ["H", "4b", 0.1776, 0.6998, 0.9221], ["H", "4b", 0.1773, 0.9076, 0.7052], ["H", "4b", 0.204, 0.2805, 0.5396], ["H", "4b", 0.2409, 0.8541, 0.2194], ["As", "2a", 0, 0.5219, 0.7174], ["O", "2a", 0, 0.4213, 0.2757], ["O", "2a", 0, 0.5493, 0.8642], ["O", "2a", 0, 0.7701, 0.6523], ["O", "2a", 0, 0.7968, 0.4249], ["O", "4b", 0.2037, 0.3916, 0.6723], ["O", "4b", 0.2092, 0.0081, 0.2355], ["O", "4b", 0.2233, 0.2087, 0.4626]], "relaxed_in": "r²SCAN+rVV10", "starting_structure": "a calculated one from the Materials Project"}, "ground_state": {"method": "r²SCAN+rVV10", "program": "dft", "energy_above_hull_meV_per_atom": 0, "magnetic_order": "none"}, "notes_on_the_results": {"notes": ["Without the coupling, neither edge is a threefold level that lies clear of the other bands, so no split-off energy is given.", "Spins at the valence edge: the band's two branches lie 2.1 meV apart. The edge lies 0.076 Å⁻¹ from the zone-boundary point k = (0.5, 0.5, 0), where time reversal makes them meet, and 5.0 meV higher than the band there. That is more than the splitting, so the edge has been moved by something else, and no linear coefficient describes it.", "Spins at the conduction edge: the band's two branches lie within 1 meV of each other. Near Γ they have no splitting that is linear in k, or one with a coefficient under 0.05 eV Å."]}, "run_times": {"this_property": ["r²SCAN single point (50 atoms, 24 k-points): 28 s on 4 vCPUs (AMD EPYC).", "r²SCAN single point (50 atoms, 90 k-points): 22 s on 16 vCPUs (AMD EPYC).", "r²SCAN single point with band energies, 3 runs (50 atoms, 24 k-points): from 11 s (bands at 7 k-points) to 24 s (bands at 58 k-points) on 16 vCPUs (AMD EPYC), summing to 50 s.", "r²SCAN+SOC single point with band energies (50 atoms, 24 k-points, with a search for the band edges over many further k-points): 2.5 min on 16 vCPUs (AMD EPYC).", "Together these used 62 vCPU-minutes."]}}